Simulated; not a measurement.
{"formula": "ScPd4Sn", "space_group": "C2/m", "property": "optical response and colour of a metal", "method": {"name": "r²SCAN", "program": "dft", "known_error": "In our tests on 21 metals, its reflectance near 633 nm missed the measured one by 4 percentage points in the median, but by 19 to 28 in copper, TiN and AuAl₂, and in an earlier test by 38 in VN."}, "notes": ["The spectrum is that of independent particles, without local fields or spin–orbit coupling. The free electrons' damping isn't calculated, but taken as 0.1 eV. The transitions between bands are smeared by 0.1 eV, and their lifetimes, which would smooth peaks and dips, are left out.", "A reflectance is a flat surface's at normal incidence, and the colour is that of its mirror reflection in daylight. They and ε are means over polarisations. The film is free-standing and has that mean ε, and the sunlight is AM1.5G. The sphere is far smaller than the wavelength, and a value for a range is a mean over photon energy. The dip is the lowest clear local minimum from 390 to 750 nm, and its place is only rough.", "The lowest plasmon is taken as the first energy at which ε₁ rises through zero with an ε₂ under 2, or under 5 if that zero is sharp."], "values": {"unscreened_plasma_energy_of_free_electrons_eV": 4.19, "least_unscreened_plasma_energy_over_polarisations_eV": 3.86, "polarisation_of_plasmon_and_onset": "in the direction in which the crystal conducts best", "lowest_plasmon_eV": null, "interband_onset_eV": null, "reflectance_percent": {"450 nm": 45, "550 nm": 51, "633 nm": 57, "650 nm": 58}, "permittivity_at_633_nm": {"ε1": -4.6, "ε2": 18}, "dip_in_reflectance": {"wavelength_nm": 440, "reflectance_percent": 45}, "interband_ε2": {"0.5 eV": 54, "0.75 eV": 44, "1 eV": 40, "1.25 eV": 25, "1.5 eV": 24, "2 eV": 17, "3 eV": 13, "5 eV": 7.0}, "plasmonic_quality_−ε1/ε2_at_633_nm": 0.26, "colour_CIELAB": {"L*": 77, "a*": 4, "b*": 7, "C*": 8}, "sunlight_absorbed_by_an_opaque_piece_percent": 42, "daylight_through_a_10_nm_film_percent": 30, "width_of_hyperbolic_range_eV": 0.0, "absorption_of_a_small_sphere_in_water_um2_per_um3": {"400 to 700 nm": 17, "700 to 1350 nm": 5.3}, "mean_interband_ε2_from_800_to_2500_nm": 36}, "structure": {"cell": {"a": 9.394, "b": 3.722, "c": 6.047, "beta": 110.62}, "sites": [["Sc", "2a", 0, 0, 0], ["Pd", "4i", 0.3344, 0, 0.1674], ["Pd", "4i", 0.3398, 0, 0.672], ["Sn", "2c", 0, 0, 0.5]], "relaxed_in": "r²SCAN", "starting_structure": "a calculated one from the Alexandria database"}, "ground_state": {"method": "r²SCAN", "program": "dft", "energy_above_hull_meV_per_atom": 57, "magnetic_order": "none"}, "notes_on_the_results": {"notes": ["The free electrons' plasma energy is 4.19 eV (4.6 along b, 4.1 at 20° from a and 3.9 at 41° from c). The plasmon is given for light polarised in the direction in which the crystal conducts best. That polarisation's ε₁ first rises through zero at 2.84 eV, but with an ε₂ of 13 that is too damped to count as a plasmon. That polarisation has no plasmon up to 24 eV.", "For light polarised in the direction in which the crystal conducts best, the ε₂ of the transitions between bands is already over 1 at 0.3 eV, the lowest energy that is looked at, so no onset is given.", "At 633 nm, depending on the polarisation, the reflectance runs from 56 to 60%, a contrast of 4 points.", "The absorption of a small sphere of it in water has no strong, clear peak between 0.5 and 5 eV, but rises to 75 μm² per μm³ by 5 eV. The sphere's plasmon needs ε₁ near −3.5 and a small ε₂.", "From 1.01 eV to 1.69 eV, ε₁ is negative for one polarisation and positive for another, and that is the widest of several such stretches. But to count as hyperbolic it has to be larger in size than ε₂ in both, and no such range is 0.05 eV wide. Within that stretch it comes nearest at 1.36 eV, where ε is −11 + 21i along b and 6.6 + 26i at 6° from a."]}, "run_times": {"this_property": ["r²SCAN single point with independent-particle optics (6 atoms, 576 k-points, 288-point k-mesh for the optics, 106 bands, k·p interpolation between the k-points): 2.8 min on 4 vCPUs (Intel Xeon)."]}}